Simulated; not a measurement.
{"formula": "Cu2F3", "space_group": "C2/c", "property": "relaxed structure and formation energy", "method": {"name": "r²SCAN", "program": "dft", "known_error": "On oxides and halides in our tests, it missed measured formation enthalpies by 0.07 eV per atom and volumes by 1% on average. Its competing phases and elements may have used any of our builds. Put on one zero, their energies agreed within 0.13 meV per atom in nine of ten, but about one magnetic run in fifty ended in another state."}, "notes": ["A learned potential took the relaxation's first steps, and DFT finished it. No distortion of lower symmetry was looked for, except any that an order of spins or orbitals brings, so the crystal may be unstable against one.", "The hull is built from a list of measured and predicted phases of these elements, in the same method. Most of those were relaxed by a learned potential and then loosely by DFT, which in a few left the potential's cell as it was.", "In our tests the cohesive energies of 22 transition metals missed by 0.4 eV per atom on average, and a compound carries its elements' errors in proportion.", "A label such as F1 counts that element's sites, in the structure's order.", "The formation energy is relative to fcc Cu and F₂ molecules.", "Without a U, r²SCAN can turn an insulating oxide or halide with moments into a metal.", "r²SCAN can give a metal moments that are too large, or that the real one lacks, and can choose the wrong order."], "caution": "Some of these results are doubtful; see the notes after them.", "values": {"formation_energy_eV_per_atom": -1.537, "energy_above_hull_meV_per_atom": 112, "cohesive_energy_eV_per_atom": 3.62, "band_gap_eV": 0.0, "states_at_fermi_level_per_eV_per_atom": 0.29, "unenhanced_sommerfeld_coefficient_mJ_per_K2_per_mol_of_atoms": 0.68, "density_g_per_cm3": 5.16, "volume_Å3_per_atom": 11.86, "magnetic_order": "ferromagnetic", "kind_of_order_is_decided_in_this_method": false, "net_moment_μB_per_formula_unit": 1.0, "dimensions_of_bonding": 3, "is_polar": false, "nearest_neighbours_Å": {"Cu–F": 1.95}, "neighbours": {"Cu": "6 F (5 at 1.95 to 2.22 and 1 at 2.78 Å) [2 more F at 3.31 to 3.38 Å]", "F1": "4 Cu (2 at 2.06 and 2 at 2.11 Å)", "F2": "4 Cu (2 at 1.95 to 1.97, 1 at 2.22 and 1 at 2.78 Å, the nearest two 143° apart)"}, "shortest_distances_of_other_pairs_Å": {"Cu–Cu": 3.1}, "lowest_mixture_of_other_formulas": [{"formula": "CuF2", "space_group": "P2_1/c", "share_of_atoms": 0.9, "formation_energy_eV_per_atom": -1.833, "structure_is_from": "the Materials Project"}, {"formula": "Cu", "share_of_atoms": 0.1}], "energy_above_that_mixture_meV_per_atom": 112}, "structure": {"cell": {"a": 9.674, "b": 4.967, "c": 5.538, "beta": 117}, "sites": [["Cu", "8f", 0.1068, 0.2504, 0.0663], ["F", "4e", 0, 0.0328, 0.25], ["F", "8f", 0.1699, 0.4584, 0.83]], "relaxed_in": "r²SCAN", "before_relaxation": {"source": "a calculated one from the Alexandria database", "space_group": "R-3c", "cell": {"a": 5.346, "c": 14.574}, "sites": [["Cu", "12c", 0, 0, 0.1509], ["F", "18e", 0.3119, 0, 0.25]]}}, "notes_on_the_results": {"notes": ["The states at the Fermi level are averaged over about 0.1 eV. Its bands overlap so little that this average may be what gives it most of them, so they and the Sommerfeld coefficient are only rough.", "The crystal's relaxation began in space group R-3c with 10 atoms in the primitive cell, and didn't keep that symmetry.", "Through its 6 F, Cu shares a face with 1 Cu, edges with 3 Cu, and corners with 9 Cu (Cu–F–Cu 117 to 143°).", "No other structure of this formula was found to lie lower.", "The magnetic order is undecided, since the lowest states are too close to rank with confidence.", "It has no gap, as the valence and conduction bands overlap, by at least 0.09 eV."]}, "run_times": {"relaxation_and_ground_state": ["The learned potential PET-MAD, first guess at the structure, which DFT may not use (10 atoms): 14 s on 4 vCPUs (AMD EPYC).", "r²SCAN single point, 12 runs (10 atoms): from 7 s (245 k-points, light settings) to 23 s (196 k-points, spin-polarised, light settings) on 4 vCPUs (AMD EPYC), summing to 2.8 min.", "r²SCAN single point, 20 runs (spin-polarised): from 9 s (20 atoms, 160 k-points, light settings) to 87 s (40 atoms, 256 k-points) on 16 vCPUs (AMD EPYC), summing to 7.2 min.", "r²SCAN relaxation, 8 runs (spin-polarised): from 12 s (10 atoms, 7×7×7 k-mesh, 6 steps) to 1.7 min (40 atoms, 84 k-points, 12 steps) on 16 vCPUs (AMD EPYC), summing to 5.5 min.", "r²SCAN single point (10 atoms, 245 k-points, spin-polarised, light settings): 36 s on 4 vCPUs (AMD EPYC).", "r²SCAN single point with band energies, 4 runs (10 atoms, 720 k-points, spin-polarised): from 14 s (bands at 15 k-points) to 30 s (bands at 542 k-points) on 16 vCPUs (AMD EPYC), summing to 80 s.", "Together these used 4.0 vCPU-hours."]}}